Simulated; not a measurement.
{"molecule": "AlH(OH2)", "what": "The cross section and rate for the ionisation of aquahydridoaluminium by electrons, with its polarisability, in the gas", "formula": "H3AlO", "ligands": {"OH2": "aqua"}, "about": "Each species is calculated as one molecule in vacuum, in its lowest form found. Molecules are chosen to fill series, and some have never been made.", "series": ["The ions of MH(OH2), in the gas", "The ions of Al(OH2)X, in the gas", "The ions of AlHL (L neutral), in the gas", "The ions of AlHₙ(OH2), in the gas"], "method": {"structure": "The lowest form found of the neutral, a singlet, from starts that the learned potential OrbMol-v2 proposed. It was relaxed in ωB97X-D3(BJ), in PySCF.", "cross_section": "The binary-encounter-Bethe (BEB) model of Kim and Rudd (Phys. Rev. A 50, 3954), a formula with no fitted constant, on the binding and kinetic energies of Hartree–Fock orbitals from PySCF 2.15.1. Those are in def2-TZVP. The level with the largest share (96%) of the orbital that ωB97X-D3(BJ)'s ion lacks is moved to ωB97M-V's vertical ionisation energy, as is any that lies above that, and the others keep Hartree–Fock's energies, which are often too deep. The rates depend strongly on those levels, so they're rougher than the peak. It's the total over all the ions that a collision gives, but leaves out excitation followed by autoionisation. Orbitals of like energies are listed together. Atoms beyond Ne have that basis uncontracted, and SBKJC core potentials, after Huo and Kim (Chem. Phys. Lett. 319, 576). Ionisation from those cores is left out.", "on_G₀W₀'s_levels": "The same sum, on ωB97X-D3(BJ)'s orbitals in that basis, with their binding energies from PySCF's G₀W₀ (density-fitted, by analytic continuation), and with no level moved. Each estimates a band of the photoelectron spectrum, without spin–orbit coupling, though beyond about 20 eV a real band often breaks up into satellites. Levels that DFT puts deeper than 40 eV only keep DFT's energies, and are marked so. A level's make-up is Löwdin's, in the free atoms' orbitals.", "dipole_and_polarisability": "ωB97M-V without its VV10 term, in PySCF, with all electrons in x2c-TZVPPall and diffuse functions. The polarisability is the electronic part alone, from the dipole in small static fields."}, "checks_against_measurements": ["On 13 measured peak cross sections of main-group molecules (etchants, CO2 and halides of Si, Ga, Ge and Sn), BEB on Hartree–Fock's levels is off by a mean of 1.54 Å² (20.6%), and it misses the limits that were set beforehand (20% in values, 50% in their differences, and 85% of those with the right sign). Its mean signed error is -9.8%, and its largest is 3.71 Å². Its differences between related molecules are 38% off, and 10 of the 11 that are clearly not zero have the right sign. On those 13, BEB on G₀W₀'s levels is off by 22.7%, and misses the limits too. On 7 more (alcohols, oxides of nitrogen and C2H2), which are too few to judge, the two are off by 12.5% and 20.6%, or 16.1% and 19.5% with a rough value for SiMe4.", "The rates, and the cross sections away from the peak, aren't checked.", "On 240 measured photoelectron bands up to 20 eV, of 50 small closed-shell molecules with no metal (matched in order), G₀W₀ is off by a mean of 0.24 eV (1.6%) and at most 1.0 eV, which passes the limit of 3% that was set beforehand. On 58 measured first bands of closed shells, many with heavy atoms, G₀W₀ is off by a mean of 0.15 eV (1.3%) and at most 0.5 eV, which passes the limit of 3% that was set beforehand. Radicals' aren't checked.", "On 16 measured polarisabilities (of hydrides, halides, three metallocenes and OsO4), ωB97M-V is off by a mean of 0.31 Å³ (3.6%), which passes the limit of 6% that was set beforehand, as do its trends. It had no case like this one, so this counts as unchecked."], "doubts": ["Some of these results are doubtful; see the notes after them."], "vertical_ionisation_energy_eV": {"ωB97M-V": 7.1, "PBE0-D3(BJ)": 6.99, "r²SCAN-D4": 6.88, "B2GP-PLYP-D3(BJ)": 6.99, "CCSD(T)": 7.15}, "Hartree–Fock_orbitals_[binding_eV,kinetic_eV,electrons]": [[6.7, 8.9, 2, "moved to the ionisation energy"], [12.0, 13.5, 2], [16.2, 61.2, 2], [19.1, 52.2, 2], [21.9, 49.3, 2], [39.0, 71.9, 2], [561.7, 794.4, 2]], "BEB_cross_section_Å²": {"8 eV": 0.526, "10 eV": 1.64, "12 eV": 2.51, "15 eV": 3.78, "20 eV": 5.22, "30 eV": 6.75, "50 eV": 7.38, "70 eV": 7.13, "100 eV": 6.49, "200 eV": 4.76, "500 eV": 2.67, "1000 eV": 1.59}, "its_peak": {"eV": 50, "Å²": 7.38}, "BEB_rate_coefficient_for_Maxwellian_electrons_m³_per_s": {"kT = 2 eV": {"value": 1.6e-15, "with_the_methods'_highest_and_lowest_ionisation_energies": [1.5e-15, 1.9e-15]}, "kT = 3 eV": {"value": 7e-15, "with_the_methods'_highest_and_lowest_ionisation_energies": [6.8e-15, 7.9e-15]}, "kT = 5 eV": {"value": 2.6e-14, "with_the_methods'_highest_and_lowest_ionisation_energies": [2.5e-14, 2.8e-14]}, "kT = 10 eV": {"value": 8.3e-14, "with_the_methods'_highest_and_lowest_ionisation_energies": [8.2e-14, 8.8e-14]}}, "on_G₀W₀'s_levels": {"G₀W₀_levels_[binding_eV,kinetic_eV,electrons,make-up]": [[7.1, 9.7, 2, "41% Al 3p, 41% Al 3s"], [11.5, 15.1, 2, "49% H 1s, 35% Al 3s"], [14.5, 61.4, 2, "98% O 2p"], [17.5, 51.6, 2, "77% O 2p"], [20.9, 50.3, 2, "70% O 2p, 27% H 1s"], [34.2, 72.3, 2, "71% O 2s, 24% H 1s"], [525.1, 793.8, 2, "100% O 1s", "DFT's"]], "BEB_cross_section_Å²": {"8 eV": 0.481, "10 eV": 1.55, "12 eV": 2.46, "15 eV": 3.76, "20 eV": 5.32, "30 eV": 6.96, "50 eV": 7.68, "70 eV": 7.45, "100 eV": 6.8, "200 eV": 5.01, "500 eV": 2.81, "1000 eV": 1.68}, "its_peak": {"eV": 50, "Å²": 7.68}, "BEB_rate_coefficient_for_Maxwellian_electrons_m³_per_s": {"kT = 2 eV": 1.5e-15, "kT = 3 eV": 6.8e-15, "kT = 5 eV": 2.6e-14, "kT = 10 eV": 8.5e-14}, "agreement": "Its first level, at 7.14 eV, is 1% above ωB97M-V's vertical ionisation energy. Its peak is 4% above that on Hartree–Fock's levels, and its rate at kT = 3 eV is 2% below theirs."}, "in_ωB97M-V": {"dipole_moment_D": 4.52, "mean_polarisability_Å³": 9.12}, "atoms_in_ωB97X-D3(BJ)_Å": "Al 0.000 0.000 0.000; H 1.458 0.008 0.811; O 0.350 2.122 0.063; H 1.147 2.493 0.454; H -0.193 2.820 -0.316", "notes_on_the_results": {"doubts": ["AlH(OH2) keeps 1 imaginary mode, of up to 111i cm⁻¹, which pushing the atoms that way didn't remove."]}, "run_times": ["ωB97X-D3(BJ) relaxations of a neutral species, with its vibrations, and its single points in four functionals and with spin–orbit coupling, and its ions at that structure, its Hartree–Fock orbitals and its dipole in small fields, in PySCF (5 atoms): 98 s on 4 vCPUs (Intel Xeon).", "ωB97X-D3(BJ) single points of a neutral and its cation, with the neutral's Hartree–Fock orbitals and G0W0 levels, in PySCF (5 atoms): 14 s on 4 vCPUs (Intel Xeon)."]}